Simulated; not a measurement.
{"formula": "Li2ZnGe", "space_group": "F-43m", "property": "relaxed structure and ground state", "method": {"name": "r²SCAN+D3", "program": "dft", "in_general": "The crystal is relaxed with density functional theory in a plane-wave PAW code, using r²SCAN+D3, with spin. That is r²SCAN, a meta-GGA functional, with the D3(BJ) correction for dispersion forces. DFT starts from a learned potential's guess (PET-MAD or PET-OMat) where that lies near the starting structure, and from the starting structure too where the guess goes far. A few collinear magnetic orders are tried wherever a moment survives, and the relaxation keeps the starting symmetry unless such an order lowers it. All this is at 0 K, for perfectly ordered crystals, without zero-point energy, spin–orbit coupling or a Hubbard U. D3 adds an attraction between pairs of atoms, whose strength goes by their elements and their numbers of neighbours. It is used with Becke–Johnson damping and without its three-body term. D4 has one, but its pair terms differ too, since they depend on charges and have other fitted numbers. In the binding between layers, chains or molecules, that difference outweighed the triples in about half of 38 crystals that we compared. For some elements the pairs' strength can change abruptly with the number of neighbours, which put steps of up to 75 meV per atom in the energies of their measured crystals as we scaled the cells. Such steps turned up with Cr, Mn, Fe, Co, Ni, Ge, Mo, Tc, Ru, Pd, In, Sn, W, Re, Tl and Pb, though seldom with some of them."}, "notes": ["The dispersion term of r²SCAN+D3 can change abruptly with an atom's number of neighbours. As we scaled measured crystals' cells, this put steps of up to 5 meV per atom in the energies of some with Ge. We didn't check this crystal or its elements' references for such a step. One could make its cell and energy wrong."], "structure": {"cell": {"a": 6.033}, "sites": [["Li", "4a", 0, 0, 0], ["Li", "4c", 0.25, 0.25, 0.25], ["Zn", "4b", 0.5, 0.5, 0.5], ["Ge", "4d", 0.75, 0.75, 0.75]], "relaxed_in": "r²SCAN+D3", "starting_structure": "a measured one from the Crystallography Open Database", "before_relaxation": {"space_group": "F-43m", "cell": {"a": 6.114}, "sites": [["Li", "4a", 0, 0, 0], ["Li", "4c", 0.25, 0.25, 0.25], ["Zn", "4b", 0.5, 0.5, 0.5], ["Ge", "4d", 0.75, 0.75, 0.75]]}}, "values": {"volume_Å3_per_atom": 13.73, "density_g_per_cm3": 4.59, "formation_energy_eV_per_atom": -0.394, "band_gap_eV": 0.32, "least_direct_gap_eV": 1.2, "magnetic_order": "none"}, "measured": ["Measured at an unlisted temperature: a = 6.114 Å (Solid State Sciences 8, 208, 2006; COD 1528672). The relaxed volume is 3.9% smaller."], "notes_on_the_results": {"notes": ["Relaxed Li₂ZnGe: space group F-43m, 4 atoms in the primitive cell, 13.73 Å³ per atom, 4.59 g/cm³", "Neighbours: Li1 has 4 Li at 2.61 Å, 4 Ge at 2.61 Å and 6 Zn at 3.02 Å. Li2 has 4 Li at 2.61 Å, 4 Zn at 2.61 Å and 6 Ge at 3.02 Å. Zn has 10 Li (4 at 2.61 and 6 at 3.02 Å) and 4 Ge at 2.61 Å. Ge has 10 Li (4 at 2.61 and 6 at 3.02 Å) and 4 Zn at 2.61 Å.", "Formation energy: −0.394 eV per atom, from bcc Li (space group Im-3m), hcp Zn (space group P6_3/mmc) and Ge (space group Fd-3m).", "Magnetism: no moments survive from a start with parallel spins.", "Band gap (r²SCAN+D3): 0.32 eV, indirect, from Γ to X. The least direct gap is 1.20 eV, at Γ."]}, "run_times": {"this_calculation": ["r²SCAN+D3 single point, 5 runs (4 atoms): from 2 s (6×6×6 k-mesh, light settings) to 3 s (6×6×6 k-mesh, spin-polarised, light settings) on 4 vCPUs (AMD EPYC), summing to 14 s.", "r²SCAN+D3 relaxation (4 atoms, 7×7×7 k-mesh, 5 steps): 3 s on 4 vCPUs (AMD EPYC).", "r²SCAN+D3 single point with band energies, 2 runs (4 atoms, 432 k-points): 3 s (bands at 84 k-points) and 3 s (bands at 12 k-points) on 4 vCPUs (AMD EPYC).", "s-dftd3, D3 dispersion energies at several volumes (4 atoms): 1 s on 4 vCPUs (Intel Xeon).", "Together these used 96 vCPU-seconds."]}}